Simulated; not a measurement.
{"formula": "SrRu2O8", "space_group": "R-3", "property": "electronic permittivity and Born charges", "method": {"name": "HSE06 perturbation theory, with the ions held, on the structure from r²SCAN", "program": "dft", "known_error": "In our tests of HSE06 on 15 magnetic insulators, beside four in which it gave no value or didn't finish, the electronic permittivity was typically 6% from the measured one, and no crystal's mean error was much over 10%, except in two compounds of Eu, whose values were 20 and 51% too high, but no tested crystal had a moment on a 4d or 5d metal."}, "notes": ["HSE06, or a U, can also open a gap in a crystal that is really a metal, and an insulator's response then doesn't apply to it.", "The remaining notes are on the crystal's structure and ground state.", "Without a U, r²SCAN can turn an insulating oxide or halide with moments into a metal.", "r²SCAN can give a metal moments that are too large, or that the real one lacks, and can choose the wrong order."], "caution": "Some of these results are doubtful; see the notes after them.", "structure": {"cell": {"a": 6.955, "c": 12.511}, "sites": [["Sr", "3a", 0, 0, 0], ["Ru", "6c", 0, 0, 0.3394], ["O", "6c", 0, 0, 0.202], ["O", "18f", 0.0586, 0.2556, 0.6119]], "relaxed_in": "r²SCAN", "starting_structure": "a calculated one from the Alexandria database"}, "values": {"electronic_permittivity": null, "refractive_index": null, "principal_refractive_indices": null, "birefringence": null, "reflectance_below_the_gap": null, "electronic_polarisability_Å3_per_formula_unit": null, "electronic_permittivity_tensor": null, "born_charges_e": null}, "ground_state": {"method": "r²SCAN", "program": "dft", "energy_above_hull_meV_per_atom": 84, "magnetic_order": "ferromagnetic"}, "notes_on_the_results": {"notes": ["No permittivity is given. In HSE06 this magnet came out with no gap, or almost none. Its states weren't searched in that functional, so that needn't be the lowest.", "The crystal has no gap in r²SCAN, and a separate run found one of 1.38 eV in HSE06. That gap is from a start with the d or f orbitals filled another way, which ends 3 meV per atom below the usual start, with no atom moved. A run from such a start needn't keep the magnetic order.", "The remaining notes are on the crystal's structure and ground state.", "The crystal's relaxation began in space group C2/c with 22 atoms in the primitive cell, and didn't keep that symmetry, though it ended within 0.03 Å of some that it had lacked.", "The ground state leaves out spin–orbit coupling, which is strong on Ru, and can change or remove the moments, and with them the order and any gap."]}, "run_times": {"this_property": ["HSE06 single point (11 atoms, 60 k-points, spin-polarised): 9.1 min on 16 vCPUs (AMD EPYC)."]}}